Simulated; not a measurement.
{"formula": "BaMgF4", "space_group": "Cmc2_1", "property": "relaxed structure and ground state", "method": {"name": "revPBE", "program": "dft", "in_general": "The crystal is relaxed with density functional theory in a plane-wave PAW code, using revPBE, a GGA functional, with spin. DFT starts from a learned potential's guess (PET-MAD or PET-OMat) where that lies near the starting structure, and from the starting structure too where the guess goes far. A few collinear magnetic orders are tried wherever a moment survives, and the relaxation keeps the starting symmetry unless such an order lowers it. All this is at 0 K, for perfectly ordered crystals, without zero-point energy, spin–orbit coupling, a Hubbard U or long-range dispersion forces."}, "values": {"volume_Å3_per_atom": 15.95, "density_g_per_cm3": 4.12, "formation_energy_eV_per_atom": -3.583, "band_gap_eV": 6.83, "least_direct_gap_eV": 6.98, "magnetic_order": "none"}, "structure": {"cell": {"a": 4.187, "b": 15.26, "c": 5.992}, "sites": [["Ba", "4a", 0, 0.1526, 0], ["Mg", "4a", 0, 0.4175, 0.045], ["F", "4a", 0, 0.0802, 0.5632], ["F", "4a", 0, 0.3048, 0.2305], ["F", "4a", 0, 0.3422, 0.7724], ["F", "4a", 0, 0.4716, 0.3655]], "relaxed_in": "revPBE", "starting_structure": "a measured one from the Crystallography Open Database", "before_relaxation": {"space_group": "Cmc2_1", "cell": {"a": 4.127, "b": 14.515, "c": 5.82}, "sites": [["Ba", "4a", 0, 0.1483, 0], ["Mg", "4a", 0, 0.4145, 0.0342], ["F", "4a", 0, 0.0789, 0.5434], ["F", "4a", 0, 0.3045, 0.2297], ["F", "4a", 0, 0.3347, 0.7692], ["F", "4a", 0, 0.4755, 0.345]]}}, "measured": ["Measured at 250 K: a = 4.127 Å, b = 14.515 Å and c = 5.820 Å (Posse et al., Acta Crystallographica B, 2009; COD 2104451). The relaxed volume is 9.8% larger. In the measured cell, the relaxed fractional coordinates put every atom within 0.12 Å of its measured place."], "notes_on_the_results": {"notes": ["Relaxed BaMgF₄: space group Cmc2_1, 12 atoms in the primitive cell, 15.95 Å³ per atom, 4.12 g/cm³", "Neighbours: Ba has 11 F at 2.66 to 3.57 Å [2 more F at 4.10 Å]. Mg has 6 F at 2.00 to 2.10 Å [MgF₆ octahedron, angles 80 to 99°]. F1 has 2 Mg at 2.10 Å (174° apart) and 3 Ba (1 at 2.84, 1 at 3.55 and 1 at 3.57 Å). F2 has 1 Mg at 2.05 Å and 3 Ba (1 at 2.70 and 2 at 2.72 Å). F3 has 1 Mg at 2.00 Å and 3 Ba (2 at 2.66 and 1 at 3.20 Å). F4 has 2 Mg at 2.01 and 2.09 Å (146° apart) and 2 Ba at 2.94 Å. The shortest Ba–Mg distance is 3.60 Å and Mg–Mg 3.91 Å.", "Formation energy: −3.583 eV per atom, from bcc Ba (space group Im-3m), hcp Mg (space group P6_3/mmc) and F₂ molecules.", "Magnetism: no moments survive from a start with parallel spins.", "Band gap (revPBE): 6.83 eV, indirect, from the zone-boundary point k = (0.5, 0.5, 0) to Γ. The least direct gap is 6.98 eV, at Γ. Here k is in the reciprocal axes of the conventional cell."]}, "run_times": {"this_calculation": ["revPBE single point, 2 runs (12 atoms): 9 s (48 k-points, spin-polarised) and 9 s (200 k-points) on 4 vCPUs (AMD EPYC).", "revPBE relaxation (12 atoms, 48 k-points, 13 steps): 54 s on 4 vCPUs (AMD EPYC).", "revPBE single point with band energies, 2 runs (12 atoms, 48 k-points): 5 s (bands at 15 k-points) and 16 s (bands at 83 k-points) on 4 vCPUs (AMD EPYC).", "Together these used 6.2 vCPU-minutes."]}}